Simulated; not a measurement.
{"series": "Sr on Ga's site in different crystals, at a charge of −1, as a scatterer of heat", "what_changes": "the host, in order of its own conductivity", "about": "These values are gathered from the members' own records, and the series may have further members that aren't given here. A pair of members is compared in the methods that have both. The methods disagree on it if two put it in opposite orders, each by more than any stated margin, and it's otherwise too close to tell if one is within that margin. Signs are counted likewise. A percentage is null where the mean size is within the margin. Agreement between methods doesn't show that they're right.", "quantities": [{"quantity": "the thermal resistivity that 1e20 defects per cm³ add at 300 K, in m K/kW", "methods_and_checks": ["Each value is from VASP's force constants in that method, our T-matrix for one defect, and phono3py's Boltzmann equation, with our own sum over the three lowest branches. HSE06 and PBEsol take part of their force constants from r²SCAN, so the three aren't independent. Scattering by free carriers is left out, and for dopants that give them the measured added resistivity is typically four times r²SCAN's. For other impurities r²SCAN's is typically off by a factor of 1.6, either way. Both missed our pass mark of 1.5. Defects nearly always lower the conductivity, so the tally of signs says little here."], "members": [{"member": "β-Ga2O3", "note": "It's at 4i (0.3412, 0, 0.1853).", "r²SCAN": 16.7, "HSE06": 15.6, "PBEsol": 17.9}, {"member": "ordered InGaZnO4", "r²SCAN": 12.4, "HSE06": 10.9, "PBEsol": 12.6}, {"member": "GaAs", "note": "It's rough in r²SCAN and PBEsol, for a reason that its own record gives. In r²SCAN the guest has moved 0.6 Å off the site of the Ga that it replaces, so it isn't a plain substitution.", "r²SCAN": 34.1, "HSE06": 31.5, "PBEsol": 41.5}, {"member": "GaN", "r²SCAN": 6.17, "HSE06": 5.96, "PBEsol": 6.19}], "agreement": {"all methods": {"on_each_member's_sign": {"agree": 4, "disagree": 0}, "on_each_pair's_order": {"agree": 6, "disagree": 0}}, "HSE06 against r²SCAN": {"on_each_member's_sign": {"agree": 4, "disagree": 0}, "on_each_pair's_order": {"agree": 6, "disagree": 0}, "mean_difference": -1.35, "mean_absolute_difference_as_percent_of_the_mean_size": 7.8, "mean_absolute_difference_in_changes_between_members_as_percent_of_their_mean_size": 8.6}, "PBEsol against r²SCAN": {"on_each_member's_sign": {"agree": 4, "disagree": 0}, "on_each_pair's_order": {"agree": 6, "disagree": 0}, "mean_difference": 2.2, "mean_absolute_difference_as_percent_of_the_mean_size": 12.7, "mean_absolute_difference_in_changes_between_members_as_percent_of_their_mean_size": 26.3}}}, {"quantity": "the fall in the conductivity, as a mean over directions, at 300 K with 1e20 defects per cm³, in per cent", "methods_and_checks": ["Each value is from VASP's force constants in that method, our T-matrix for one defect, and phono3py's Boltzmann equation, with our own sum over the three lowest branches. HSE06 and PBEsol take part of their force constants from r²SCAN, so the three aren't independent. Scattering by free carriers is left out, and for dopants that give them the measured added resistivity is typically four times r²SCAN's. For other impurities r²SCAN's is typically off by a factor of 1.6, either way. Both missed our pass mark of 1.5. Defects nearly always lower the conductivity, so the tally of signs says little here."], "members": [{"member": "β-Ga2O3", "note": "It's at 4i (0.3412, 0, 0.1853).", "r²SCAN": 24.2, "HSE06": 20.4, "PBEsol": 23.5}, {"member": "ordered InGaZnO4", "r²SCAN": 23.3, "HSE06": 21.7, "PBEsol": 22.7}, {"member": "GaAs", "note": "It's rough in r²SCAN and PBEsol, for a reason that its own record gives. In r²SCAN the guest has moved 0.6 Å off the site of the Ga that it replaces, so it isn't a plain substitution.", "r²SCAN": 59.6, "HSE06": 59.6, "PBEsol": 60.5}, {"member": "GaN", "r²SCAN": 59.3, "HSE06": 58.3, "PBEsol": 57.8}], "agreement": {"margin": 1.0, "all methods": {"on_each_member's_sign": {"agree": 4, "disagree": 0}, "on_each_pair's_order": {"agree": 4, "disagree": 0, "too_close_to_tell": 2}}, "HSE06 against r²SCAN": {"on_each_member's_sign": {"agree": 4, "disagree": 0}, "on_each_pair's_order": {"agree": 4, "disagree": 0, "too_close_to_tell": 2}, "mean_difference": -1.6, "mean_absolute_difference_as_percent_of_the_mean_size": 3.8, "mean_absolute_difference_in_changes_between_members_as_percent_of_their_mean_size": 8.3}, "PBEsol against r²SCAN": {"on_each_member's_sign": {"agree": 4, "disagree": 0}, "on_each_pair's_order": {"agree": 4, "disagree": 0, "too_close_to_tell": 2}, "mean_difference": -0.475, "mean_absolute_difference_as_percent_of_the_mean_size": 2.2, "mean_absolute_difference_in_changes_between_members_as_percent_of_their_mean_size": 5.1}}}, {"quantity": "the guest's mean stiffness against being moved alone, as a change in per cent from that of the atom that it replaces", "methods_and_checks": ["Each value is from VASP's force constants in that method, our T-matrix for one defect, and phono3py's Boltzmann equation, with our own sum over the three lowest branches. HSE06 and PBEsol take part of their force constants from r²SCAN, so the three aren't independent. Scattering by free carriers is left out, and for dopants that give them the measured added resistivity is typically four times r²SCAN's. For other impurities r²SCAN's is typically off by a factor of 1.6, either way. Both missed our pass mark of 1.5."], "members": [{"member": "β-Ga2O3", "note": "It's at 4i (0.3412, 0, 0.1853).", "r²SCAN": -11.0, "HSE06": -8.0, "PBEsol": -8.0}, {"member": "ordered InGaZnO4", "r²SCAN": -23.0, "HSE06": -21.0, "PBEsol": -20.0}, {"member": "GaAs", "note": "It's rough in r²SCAN and PBEsol, for a reason that its own record gives. In r²SCAN the guest has moved 0.6 Å off the site of the Ga that it replaces, so it isn't a plain substitution.", "r²SCAN": -31.0, "HSE06": -33.0, "PBEsol": -37.0}, {"member": "GaN", "r²SCAN": -20.0, "HSE06": -19.0, "PBEsol": -18.0}], "agreement": {"margin": 2.0, "all methods": {"on_each_member's_sign": {"agree": 4, "disagree": 0}, "on_each_pair's_order": {"agree": 5, "disagree": 0, "too_close_to_tell": 1}}, "HSE06 against r²SCAN": {"on_each_member's_sign": {"agree": 4, "disagree": 0}, "on_each_pair's_order": {"agree": 5, "disagree": 0, "too_close_to_tell": 1}, "mean_difference": 1.0, "mean_absolute_difference_as_percent_of_the_mean_size": 9.4, "mean_absolute_difference_in_changes_between_members_as_percent_of_their_mean_size": 25.4}, "PBEsol against r²SCAN": {"on_each_member's_sign": {"agree": 4, "disagree": 0}, "on_each_pair's_order": {"agree": 5, "disagree": 0, "too_close_to_tell": 1}, "mean_difference": 0.5, "mean_absolute_difference_as_percent_of_the_mean_size": 16.5, "mean_absolute_difference_in_changes_between_members_as_percent_of_their_mean_size": 44.4}}}]}